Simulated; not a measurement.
{"step": "SiBrI2* → SiBrI* + I*", "face": "C54-TiSi₂(131)", "about": "Part of a network of reactions for the thermal atomic layer deposition of TiSi2 on itself. The slab was cut from the crystal at rev-vdW-DF2's lattice (a = 4.805, b = 8.267, c = 8.541 Å), and is 7.5 Å thick, with its lowest 50% of atoms held and Si and Ti outermost. In rev-vdW-DF2 its surface energy is 10% above that of the lowest face that was tried, (111), at chemical potentials midway between those of the film's equilibria with its two neighbouring solids. In rev-vdW-DF2's tests of this slab with Cl, CO and an adatom, a finer k-mesh than the energies' moved an energy of adsorption by up to 0.01 eV (0.8%), a wider cell (where the site was the same) by 0.008 eV (0.5%), and more held layers by 0.01 eV (0.7%), where the percentages are of those energies' mean size. By rev-vdW-DF2's static energies this ending would take up more Si even at the film's Si-poor limit, so a lone fragment here binds to a face that would probably be partly covered. The film is taken to be this form of the crystal, though it may grow in another, or be amorphous.", "method": "Plane-wave PAW DFT in our DFT code. rev-vdW-DF2 made the structures and vibrations, from starts that learned potentials proposed, and r²SCAN+rVV10, optB88-vdW and RPBE are single points on those structures. optB88-vdW is close kin to rev-vdW-DF2, so their agreement shows little, and RPBE has no dispersion, so it binds large fragments too weakly. A star marks what is adsorbed. Each fragment is alone in its cell on a clean face, where a film that grows is crowded and rough. Energies are electronic, with no zero-point energy unless they say so. The slab is Ti24Si48, with its lowest 36 atoms held, in a cell of 1.11 nm² by 25 Å, with a dipole correction. Its k-mesh is 2×2 shifted for structures and 3×3 shifted for energies, which are extrapolated from a Gaussian smearing of 0.2 eV. Each energy had a search for lower electronic states. rev-vdW-DF2's also tested for a magnet, and the other methods have spin only where it found one. Wavenumbers are with the slab held still, so by the reduced mass the stretch of a bond to one of its atoms is too low, by up to about half where that atom is much the lighter. Reactants and products are each at their lowest found, and apart, from runs that aren't among those timed here. Atoms count as bonded within 1.22 times the sum of their covalent radii plus 0.1 Å, and hollows of different stacking aren't told apart.", "search": "The learned potential PET-MAD began 18 scans and 40 guesses with the bonds half made, and refined the lowest, which it also tried at 24 other places. Another learned potential climbed from 32 copies of the lowest tops. DFT tried 2 of the lowest paths, and a lower one may exist. Moves between sites and conformers are taken to be faster than the step. One calculator jumped between all these structures, which is the likely cause of any warning on its trajectory's energy.", "known_errors": ["Against 15 barriers of small molecules on Ru, Rh, Ir and NiAl, derived from measurements (three are those of functionals that match molecular beams, one of them RPBE), the mean absolute error was 0.41 eV (46% of the mean size) in rev-vdW-DF2, 0.50 (55%) in r²SCAN+rVV10, 0.35 (39%) in optB88-vdW and 0.16 (18%) in RPBE. On average rev-vdW-DF2 put the 7 from the gas 0.56 eV (77%) too low, the 5 splittings on the surface 0.29 eV (31%) too low and the 3 recombinations 0.28 eV (22%) too high. In rev-vdW-DF2, 29 differences between them of over 0.2 eV (0.87 on average) were 58% off, and 86% had the right sign. So rev-vdW-DF2 missed our pass mark (0.2 eV and 25%, with differences under 50% off and 85% right in sign). RPBE met it. Trends between faces are barely tested. No measured case had a halogen, a precursor or a large ligand, or was on Mo or a silicide.", "A random 162 steps were searched again on PET-MAD alone, about three times as hard and from another seed. In rev-vdW-DF2 its top was over 0.1 eV lower (about 14% of a typical barrier) in 24, and that much higher in 11. Only 10 of the lower ones were converged saddles that lead to the products, and those were at most 0.5 eV lower.", "As a test of the program alone, VASP made r²SCAN+rVV10 single points on the same structures for 1099 steps of smaller fragments without spin. Its barriers differed from our DFT code's by a mean 0.004 eV (0.6% of their mean size), and by at most 0.03."], "outcome": "The top is a saddle that was converged on DFT's forces, with a negative curvature along its mode. DFT relaxations from its two sides gave the structures before and after it. Those could stop at 0.05 eV/Å, so either may be a shelf and no true minimum.", "top_above_the_reactants_eV": {"rev-vdW-DF2": 0.03, "r²SCAN+rVV10": 0.05, "optB88-vdW": 0.02, "RPBE": 0.04, "range": "0.03 eV, of values near zero (0.03 eV without RPBE)"}, "reaction_energy_eV": {"rev-vdW-DF2": -1.16, "r²SCAN+rVV10": -1.39, "optB88-vdW": -1.16, "RPBE": -1.17, "range": "0.23 eV, 19% of their mean size (0.23 eV without RPBE)", "signs": "agree"}, "rates": {"about": "By transition-state theory, at kT/h over the highest in free energy of the top and the two sides, with no tunnelling, diffusion or count of equivalent paths. Where two fragments meet, a constant is per site, and is to be multiplied by both coverages. The adsorbate's atoms vibrate harmonically on a rigid slab, with imaginary modes and those under 50 cm⁻¹ raised to that, which understates the entropy of what is loosely bound.", "°C": [200, 300, 400], "forward": {"rev-vdW-DF2_zero_point_change_to_the_top_eV": -0.01, "rev-vdW-DF2_prefactor_over_the_top_at_300_°C_per_s": "2.5e+12", "log10_rate_constant_per_s": {"rev-vdW-DF2": [12.1, 12.2, 12.2], "r²SCAN+rVV10": [12.0, 12.0, 12.1], "optB88-vdW": [12.3, 12.3, 12.3], "RPBE": [12.0, 12.1, 12.1], "range": [0.3, 0.3, 0.2], "range_without_RPBE": [0.3, 0.3, 0.2]}}, "backward": {"rev-vdW-DF2_zero_point_change_to_the_top_eV": -0.02, "rev-vdW-DF2_prefactor_over_the_top_at_300_°C_per_s": "5.4e+12", "log10_rate_constant_per_s": {"rev-vdW-DF2": [0.3, 2.5, 4.0], "r²SCAN+rVV10": [-2.4, 0.3, 2.2], "optB88-vdW": [0.3, 2.5, 4.0], "RPBE": [0.0, 2.2, 3.8], "range": [2.7, 2.2, 1.8], "range_without_RPBE": [2.7, 2.2, 1.8]}}}, "in_rev-vdW-DF2": {"apart": {"SiBrI2*": "Si to 1 Si and 2 Ti; I to 1 Ti (×2)", "SiBrI*": "Br to 1 Ti; Si to 3 Si and 2 Ti; I to 1 Ti", "I*": "I to 1 Ti"}, "along_the_path": {"before": {"eV_against_the_top_on_the_structures_mesh": -0.03, "parting_Si2–I4_Å": 2.77, "bonded": "Si to 1 Si and 2 Ti; I to 1 Ti (×2)"}, "top": {"eV_against_the_top_on_the_structures_mesh": 0.0, "parting_Si2–I4_Å": 3.19, "bonded": "Si to 2 Ti; I to 1 Ti (×2)"}, "after": {"eV_against_the_top_on_the_structures_mesh": -0.27, "parting_Si2–I4_Å": 5.16, "bonded": "Si to 1 Si and 1 Ti; I to 1 Ti (×2)"}}, "at_the_top": {"bonds_to_the_slab_Å": {"Si2–Ti(s)": [2.46, 3.17], "I3–Ti(s)": [2.74], "I4–Ti(s)": [2.73]}, "own_bonds_Å": {"Br1–Si2": 2.26, "Si2–I3": 2.79}, "bader_charge_e": -0.81, "bader_charges_e": {"Br1": -0.62, "Si2": 0.67, "I3": -0.41, "I4": -0.45}, "work_function_eV": {"clean": 4.38, "with_it": 4.84}, "d_band_centre_of_the_bonded_atoms_when_clean_eV": 1.04, "largest_move_of_a_slab_atom_Å": 0.13, "wavenumbers_cm-1": "61i 26 30 34 51 70 86 99 111 122 198 410", "structure_Å": "Br1 0.00 0.00 3.68; Si2 -0.81 0.91 1.78; I3 -1.10 3.51 2.75; I4 -3.89 0.66 2.59; Ti(s) -0.30 0.55 -0.60; Ti(s) -1.20 3.52 0.01; Ti(s) -4.83 0.29 0.06"}}, "doubts": ["Some of these results are doubtful; see the notes after them."], "notes_on_the_results": {"doubts": ["SiBrI* is 0.81 eV higher in rev-vdW-DF2 in the lowest pose found with no bond past the usual limit."]}, "run_times": ["a search for a fragment's poses with the learned potential PET-MAD (76 atoms): 421 s on 16 vCPUs (Intel Xeon).", "a search for a step's saddles with the learned potential PET-MAD (76 atoms): 1,320 s on 16 vCPUs (Intel Xeon).", "rev-vdW-DF2 search for a saddle and its ends in our DFT code, with the learned potential PET-MAD choosing the steps, 2 runs (76 atoms): 345 to 516 s each on 16 vCPUs (Intel Xeon).", "rev-vdW-DF2 relaxation of a slab in our DFT code (72 atoms): 31 s on 16 vCPUs (AMD EPYC).", "rev-vdW-DF2 single point on a slab in our DFT code, with a search for lower electronic states, 3 runs (72 to 76 atoms): 14 to 364 s each on 16 vCPUs (AMD EPYC, Intel Xeon).", "r²SCAN+rVV10 single point on a slab in our DFT code, with a search for lower electronic states, 2 runs (72 to 76 atoms): 104 to 116 s each on 16 vCPUs (AMD EPYC).", "optB88-vdW single point on a slab in our DFT code, with a search for lower electronic states, 2 runs (72 to 76 atoms): 27 to 31 s each on 16 vCPUs (AMD EPYC).", "RPBE single point on a slab in our DFT code, with a search for lower electronic states, 2 runs (72 to 76 atoms): 32 to 40 s each on 16 vCPUs (AMD EPYC, Intel Xeon).", "searches for saddles and their ends with a learned potential, and not DFT (76 atoms): 24 s on one shared H100.", "rev-vdW-DF2 force constants of an adsorbate by finite differences in our DFT code (76 atoms): 413 s on 16 vCPUs (Intel Xeon)."]}